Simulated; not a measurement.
{"series": "Adatoms on one layer of pseudomorphic Ag on Ru(0001)", "what_changes": "the adatom", "about": "These values are gathered from the members' own records, and the series may have further members that aren't given here. A pair of members is compared in the methods that have both. The methods disagree on it if two put it in opposite orders, each by more than any stated margin, and it's otherwise too close to tell if one is within that margin. Signs are counted likewise. A percentage is null where the mean size is within the margin. Agreement between methods doesn't show that they're right.", "quantities": [{"quantity": "barrier for hopping, in the easiest direction, in eV", "methods_and_checks": ["Plane-wave PAW in the DFT code. Sites and paths were searched on a learned potential that was corrected to each member's first method, and were converged in every semilocal one, while any hybrid's values are single points. A barrier for hopping is the highest saddle on the lowest route that was found from the adatom's lowest site to a copy of it, less that site's energy. On flat faces, mostly of metals, r²SCAN+rVV10's barriers have a median error of 26% against 87 measurements, which misses our mark of 20%. No strained, capped, alloyed or partly covered metal was among them."], "members": [{"member": "Co", "r²SCAN+rVV10": 0.046, "PBEsol": 0.069, "RPBE": 0.03}, {"member": "Cu", "r²SCAN+rVV10": 0.06, "PBEsol": 0.071, "RPBE": 0.03}, {"member": "Mo", "r²SCAN+rVV10": 0.02, "PBEsol": 0.026, "RPBE": 0.01}, {"member": "Ru", "r²SCAN+rVV10": 0.025, "PBEsol": 0.04, "RPBE": 0.068}, {"member": "Ag", "r²SCAN+rVV10": 0.041, "PBEsol": 0.05, "RPBE": 0.024}, {"member": "W", "note": "Its own record lists a doubt, and the adatom is only metastable on the surface. A rearranged structure has an adsorption energy of -5.46 eV in r²SCAN+rVV10.", "r²SCAN+rVV10": 0.025, "PBEsol": 0.03, "RPBE": 0.019}], "agreement": {"margin": 0.02, "all methods": {"on_each_member's_sign": {"agree": 4, "disagree": 0, "too_close_to_tell": 2}, "on_each_pair's_order": {"agree": 0, "disagree": 2, "too_close_to_tell": 13}}, "PBEsol against r²SCAN+rVV10": {"on_each_member's_sign": {"agree": 5, "disagree": 0, "too_close_to_tell": 1}, "on_each_pair's_order": {"agree": 7, "disagree": 0, "too_close_to_tell": 8}, "mean_difference": 0.0115, "mean_absolute_difference_as_percent_of_the_mean_size": 31.8, "mean_absolute_difference_in_changes_between_members_as_percent_of_their_mean_size": null}, "RPBE against r²SCAN+rVV10": {"on_each_member's_sign": {"agree": 4, "disagree": 0, "too_close_to_tell": 2}, "on_each_pair's_order": {"agree": 0, "disagree": 2, "too_close_to_tell": 13}, "mean_difference": -0.006, "mean_absolute_difference_as_percent_of_the_mean_size": 56.2, "mean_absolute_difference_in_changes_between_members_as_percent_of_their_mean_size": null}}}, {"quantity": "adsorption energy, in eV", "methods_and_checks": ["Plane-wave PAW in the DFT code. Sites and paths were searched on a learned potential that was corrected to each member's first method, and were converged in every semilocal one, while any hybrid's values are single points. An adsorption energy is from the clean slab and the free atom, and is negative where the atom binds. Against 26 measured adsorption energies of metal atoms, nearly all on metals, r²SCAN+rVV10's median error is 26% (0.53 eV; always guessing the measured median gives 15%), and it binds too strongly in 21. That misses our mark of 10%."], "members": [{"member": "Co", "r²SCAN+rVV10": -2.703, "PBEsol": -2.85, "RPBE": -1.949}, {"member": "Cu", "r²SCAN+rVV10": -2.833, "PBEsol": -2.781, "RPBE": -1.994}, {"member": "Mo", "r²SCAN+rVV10": -2.063, "PBEsol": -2.305, "RPBE": -1.531}, {"member": "Ru", "r²SCAN+rVV10": -2.762, "PBEsol": -3.128, "RPBE": -2.159}, {"member": "Ag", "r²SCAN+rVV10": -2.473, "PBEsol": -2.358, "RPBE": -1.588}, {"member": "W", "note": "Its own record lists a doubt, and the adatom is only metastable on the surface. A rearranged structure has an adsorption energy of -5.46 eV in r²SCAN+rVV10.", "r²SCAN+rVV10": -2.464, "PBEsol": -2.814, "RPBE": -1.934}], "agreement": {"margin": 0.02, "all methods": {"on_each_member's_sign": {"agree": 6, "disagree": 0}, "on_each_pair's_order": {"agree": 10, "disagree": 3, "too_close_to_tell": 2}}, "PBEsol against r²SCAN+rVV10": {"on_each_member's_sign": {"agree": 6, "disagree": 0}, "on_each_pair's_order": {"agree": 11, "disagree": 3, "too_close_to_tell": 1}, "mean_difference": -0.156, "mean_absolute_difference_as_percent_of_the_mean_size": 8.3, "mean_absolute_difference_in_changes_between_members_as_percent_of_their_mean_size": 74.5}, "RPBE against r²SCAN+rVV10": {"on_each_member's_sign": {"agree": 6, "disagree": 0}, "on_each_pair's_order": {"agree": 12, "disagree": 1, "too_close_to_tell": 2}, "mean_difference": 0.691, "mean_absolute_difference_as_percent_of_the_mean_size": 27.1, "mean_absolute_difference_in_changes_between_members_as_percent_of_their_mean_size": 57.2}}}]}